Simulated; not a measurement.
{"formula": "Mg2MnRh5B2", "space_group": "P4/mbm", "property": "magnetic ground state among collinear orders", "method": {"name": "r²SCAN", "program": "dft", "known_error": "On metals of V to Ni other than oxides and halides in our tests, it told rightly whether a magnet has a net moment or is an antiferromagnet in 82 of 96, made strong magnets' net moments 14% too large on average, and gave moments to 13 of 22 that have no magnetic order. Its competing phases and elements may have used one too. Put on one zero, their energies agreed within 0.13 meV per atom in nine of ten, but about one magnetic run in fifty ended in another state."}, "notes": ["The moments are spins alone, and a site's is that within a sphere whose radius is about 0.4 of its atom's shortest bond.", "A label such as Rh2 counts that element's sites, in the structure's order.", "r²SCAN can give a metal moments that are too large, or that the real one lacks, and can choose the wrong order."], "caution": "Some of these results are doubtful; see the notes after them.", "structure": {"cell": {"a": 9.391, "c": 2.908}, "sites": [["Mg", "4g", 0.177, 0.677, 0], ["Mn", "2a", 0, 0, 0], ["Rh", "2c", 0, 0.5, 0.5], ["Rh", "8j", 0.0706, 0.2182, 0.5], ["B", "4g", 0.3746, 0.8746, 0]], "relaxed_in": "r²SCAN", "starting_structure": "a calculated one from the Materials Cloud three-dimensional crystals database, as copied in the data set Massive Atomic Diversity"}, "values": {"magnetic_order": "antiferromagnetic", "kind_of_order_is_decided_in_this_method": true, "net_moment_μB_per_formula_unit": 0.0, "site_moments_μB": {"Mn": [3.82, -3.82], "Rh2": [0.06, -0.06, 0.0]}, "list_of_orders": [{"order": "the ground state's order (spins opposed in half of the Mn–Mn pairs at 2.92 Å and all at 6.64 Å)", "energy_meV_per_magnetic_atom": -90}, {"order": "spins opposed in all of the Mn–Mn pairs at 2.92 Å and all at 6.64 Å", "energy_meV_per_magnetic_atom": -80}, {"order": "spins opposed in all of the Mn–Mn pairs at 2.92 Å and half at 6.64 Å", "energy_meV_per_magnetic_atom": -71}, {"order": "spins opposed in all of the Mn–Mn pairs at 2.92 Å and none at 6.64 Å", "energy_meV_per_magnetic_atom": -48}, {"order": "parallel spins", "energy_meV_per_magnetic_atom": 0}]}, "ground_state": {"method": "r²SCAN", "program": "dft", "energy_above_hull_meV_per_atom": 0}, "notes_on_the_results": {"notes": ["By their coarse meshes of k-points, the list's energies can be several meV off.", "Spins are opposed in half of the Mn–Mn pairs at 2.91 Å.", "This is the lowest state found from seven collinear starts. The list's distances and energies, per Mn, are from rougher runs with fewer k-points, on the structure relaxed from parallel spins. With the two compared states relaxed and with the full k-points, this state lies 88 meV per Mn below parallel spins. The list leaves out further states, from −48 up."]}}